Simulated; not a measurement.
{"formula": "KNaPdH4", "space_group": "I-4m2", "property": "relaxed structure and formation energy", "method": {"name": "r²SCAN", "program": "dft", "known_error": "On compounds other than oxides and halides in our tests, it missed measured formation enthalpies by 0.06 eV per atom and volumes by 1.6% on average. Its competing phases and elements may have used any of our builds. Put on one zero, their energies agreed within 0.13 meV per atom in nine of ten, but about one magnetic run in fifty ended in another state."}, "notes": ["A learned potential took the relaxation's first steps, and DFT finished it. No distortion of lower symmetry was looked for, except any that an order of spins or orbitals brings, so the crystal may be unstable against one.", "The hull is built from a list of measured and predicted phases of these elements, in the same method. Most of those were relaxed by a learned potential and then loosely by DFT, which in a few left the potential's cell as it was.", "In our tests the cohesive energies of 22 transition metals missed by 0.4 eV per atom on average, and a compound carries its elements' errors in proportion.", "The formation energy leaves out zero-point energy, which matters with so much hydrogen.", "The formation energy is relative to bcc K, bcc Na, fcc Pd (ferromagnetic in r²SCAN, unlike the real metal; the moments lower that metal by about 10 meV per Pd atom) and H₂ molecules.", "Our list of phases has no other structure of this formula, so none was compared.", "The gap in r²SCAN is typically 20 to 30% too narrow, by our tests."], "values": {"formation_energy_eV_per_atom": -0.307, "energy_above_hull_meV_per_atom": 29, "cohesive_energy_eV_per_atom": 2.5, "band_gap_eV": 2.71, "gap_is_direct": true, "least_direct_gap_eV": 2.71, "density_g_per_cm3": 2.55, "volume_Å3_per_atom": 16.03, "magnetic_order": "none", "dimensions_of_bonding": 3, "is_polar": false, "nearest_neighbours_Å": {"Pd–H": 1.64, "K–H": 2.69, "Na–H": 2.69}, "neighbours": {"K": "8 H at 2.69 Å [distorted KH₈ cube]", "Na": "8 H at 2.69 Å [distorted NaH₈ cube]", "Pd": "4 H at 1.64 Å [PdH₄ square]", "H": "1 Pd at 1.64 Å, 2 K at 2.69 Å and 2 Na at 2.69 Å"}, "shortest_distances_of_other_pairs_Å": {"K–Pd": 3.32, "Na–Pd": 3.32, "K–Na": 3.59}, "lowest_mixture_of_other_formulas": [{"formula": "K2PdH4", "space_group": "I4/mmm", "share_of_atoms": 0.5, "formation_energy_eV_per_atom": -0.357, "structure_is_from": "the Materials Project"}, {"formula": "Na2PdH4", "space_group": "I4/mmm", "share_of_atoms": 0.5, "formation_energy_eV_per_atom": -0.315, "structure_is_from": "the Materials Project"}], "energy_above_that_mixture_meV_per_atom": 29}, "structure": {"cell": {"a": 5.591, "c": 7.182}, "sites": [["K", "2a", 0, 0, 0], ["Na", "2b", 0, 0, 0.5], ["Pd", "2c", 0, 0.5, 0.25], ["H", "8h", 0.2079, 0.7079, 0.25]], "relaxed_in": "r²SCAN", "before_relaxation": {"source": "a calculated one from the Open Quantum Materials Database", "space_group": "I-4m2", "cell": {"a": 5.535, "c": 7.057}, "sites": [["K", "2a", 0, 0, 0], ["Na", "2b", 0, 0, 0.5], ["Pd", "2c", 0, 0.5, 0.25], ["H", "8h", 0.212, 0.712, 0.25]]}}, "notes_on_the_results": {"notes": ["Through its 8 H, Na shares edges with 4 Pd, and corners with 8 Na. Through its 4 H, Pd shares edges with 4 Na. That count leaves out K.", "No moments survive from a start with parallel spins.", "The band gap is direct, at the zone-boundary point k = (0, 0, 1). Here k is in the reciprocal axes of the conventional cell."]}, "run_times": {"relaxation_and_ground_state": ["The learned potential PET-MAD, first guess at the structure, which DFT may not use (7 atoms): 11 s on 4 vCPUs (Intel Xeon).", "r²SCAN single point, 2 runs (7 atoms): 8 s (72 k-points, spin-polarised) and 9 s (7×7×7 k-mesh) on 4 vCPUs (Intel Xeon).", "r²SCAN relaxation (7 atoms, 72 k-points, 5 steps): 8 s on 4 vCPUs (Intel Xeon).", "r²SCAN single point with band energies, 2 runs (7 atoms, 72 k-points): 7 s (bands at 3 k-points) and 8 s (bands at 61 k-points) on 4 vCPUs (Intel Xeon).", "Together these used 3.4 vCPU-minutes."]}}